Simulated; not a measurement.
{"step": "CH3CHC* → CH2CHC* + H*", "face": "ZrSi₂(021)", "about": "Part of a network of reactions for the thermal atomic layer deposition of ZrSi2 on itself. The slab was cut from the crystal at rev-vdW-DF2's lattice (a = 3.698, b = 14.789, c = 3.674 Å), and is 8.9 Å thick, with its lowest 56% of atoms held and Si outermost. In rev-vdW-DF2 it had the lowest surface energy, by only 2.8%, of 36 endings of 9 low-index faces that aren't polar, each in its smallest cell, at chemical potentials midway between those of the film's equilibria with its two neighbouring solids. In rev-vdW-DF2's tests of this slab with Cl, CO and an adatom, a finer k-mesh than the energies' moved an energy of adsorption by up to 0.02 eV (1.3%), a wider cell (where the site was the same) by 0.03 eV (2.3%), and more held layers by 0.10 eV (7.1%), where the percentages are of those energies' mean size. By rev-vdW-DF2's static energies this ending would take up more Si even at the film's Si-poor limit, so a lone fragment here binds to a face that would probably be partly covered.", "method": "Plane-wave PAW DFT in our DFT code. rev-vdW-DF2 made the structures and vibrations, from starts that learned potentials proposed, and r²SCAN+rVV10, optB88-vdW and RPBE are single points on those structures. optB88-vdW is close kin to rev-vdW-DF2, so their agreement shows little, and RPBE has no dispersion, so it binds large fragments too weakly. A star marks what is adsorbed. Each fragment is alone in its cell on a clean face, where a film that grows is crowded and rough. Energies are electronic, with no zero-point energy unless they say so. The slab is Zr18Si36, with its lowest 30 atoms held, in a cell of 0.92 nm² by 25 Å, with a dipole correction. Its k-mesh is 2×2 shifted for structures and 3×3 for energies, which are extrapolated from a Gaussian smearing of 0.2 eV. Each energy had a search for lower electronic states. rev-vdW-DF2's also tested for a magnet, and the other methods have spin only where it found one. Wavenumbers are with the slab held still, so by the reduced mass the stretch of a bond to one of its atoms is too low, by up to about half where that atom is much the lighter. Reactants and products are each at their lowest found, and apart, from runs that aren't among those timed here. Atoms count as bonded within 1.22 times the sum of their covalent radii plus 0.1 Å, and hollows of different stacking aren't told apart.", "search": "The learned potential PET-MAD began 18 scans and 40 guesses with the bonds half made, and refined the lowest, which it also tried at 24 other places. Another learned potential climbed from 32 copies of the lowest tops. DFT tried 4 of the lowest paths, and a lower one may exist. Moves between sites and conformers are taken to be faster than the step. One calculator jumped between all these structures, which is the likely cause of any warning on its trajectory's energy.", "known_errors": ["Against 15 barriers of small molecules on Ru, Rh, Ir and NiAl, derived from measurements (three are those of functionals that match molecular beams, one of them RPBE), the mean absolute error was 0.41 eV (46% of the mean size) in rev-vdW-DF2, 0.50 (55%) in r²SCAN+rVV10, 0.35 (39%) in optB88-vdW and 0.16 (18%) in RPBE. On average rev-vdW-DF2 put the 7 from the gas 0.56 eV (77%) too low, the 5 splittings on the surface 0.29 eV (31%) too low and the 3 recombinations 0.28 eV (22%) too high. In rev-vdW-DF2, 29 differences between them of over 0.2 eV (0.87 on average) were 58% off, and 86% had the right sign. So rev-vdW-DF2 missed our pass mark (0.2 eV and 25%, with differences under 50% off and 85% right in sign). RPBE met it. Trends between faces are barely tested. No measured case had a halogen, a precursor or a large ligand, or was on Mo or a silicide.", "A random 162 steps were searched again on PET-MAD alone, about three times as hard and from another seed. In rev-vdW-DF2 its top was over 0.1 eV lower (about 14% of a typical barrier) in 24, and that much higher in 11. Only 10 of the lower ones were converged saddles that lead to the products, and those were at most 0.5 eV lower.", "As a test of the program alone, VASP made r²SCAN+rVV10 single points on the same structures for 1099 steps of smaller fragments without spin. Its barriers differed from our DFT code's by a mean 0.004 eV (0.6% of their mean size), and by at most 0.03."], "outcome": "The top is a saddle that was converged on DFT's forces, with a negative curvature along its mode. DFT relaxations from its two sides gave the structures before and after it. Those could stop at 0.05 eV/Å, so either may be a shelf and no true minimum.", "top_above_the_reactants_eV": {"rev-vdW-DF2": 1.03, "r²SCAN+rVV10": 1.11, "optB88-vdW": 1.1, "RPBE": 1.25, "range": "0.22 eV, 20% of their mean size (0.08 eV without RPBE)"}, "reaction_energy_eV": {"rev-vdW-DF2": -0.34, "r²SCAN+rVV10": -0.44, "optB88-vdW": -0.29, "RPBE": -0.13, "range": "0.31 eV, 103% of their mean size (0.15 eV without RPBE)", "signs": "agree"}, "rates": {"about": "By transition-state theory, at kT/h over the highest in free energy of the top and the two sides, with no tunnelling, diffusion or count of equivalent paths. Where two fragments meet, a constant is per site, and is to be multiplied by both coverages. The adsorbate's atoms vibrate harmonically on a rigid slab, with imaginary modes and those under 50 cm⁻¹ raised to that, which understates the entropy of what is loosely bound.", "°C": [200, 300, 400], "forward": {"rev-vdW-DF2_zero_point_change_to_the_top_eV": -0.16, "rev-vdW-DF2_prefactor_over_the_top_at_300_°C_per_s": "1.5e+12", "log10_rate_constant_per_s": {"rev-vdW-DF2": [2.9, 4.5, 5.7], "r²SCAN+rVV10": [2.0, 3.8, 5.0], "optB88-vdW": [2.1, 3.9, 5.1], "RPBE": [0.4, 2.5, 4.0], "range": [2.5, 2.0, 1.7], "range_without_RPBE": [0.9, 0.7, 0.7]}}, "backward": {"rev-vdW-DF2_zero_point_change_to_the_top_eV": -0.03, "rev-vdW-DF2_prefactor_over_the_top_at_300_°C_per_s": "8.5e+12", "log10_rate_constant_per_s": {"rev-vdW-DF2": [-1.3, 1.2, 3.0], "r²SCAN+rVV10": [-3.3, -0.5, 1.6], "optB88-vdW": [-1.6, 1.0, 2.8], "RPBE": [-1.5, 1.0, 2.8], "range": [2.0, 1.7, 1.4], "range_without_RPBE": [2.0, 1.7, 1.4]}}}, "in_rev-vdW-DF2": {"apart": {"CH3CHC*": "C to 1 Si and 2 Zr; C to 1 Zr", "CH2CHC*": "C to 1 Si and 2 Zr; C to 1 Zr; C to 1 Si", "H*": "H to 1 Si and 1 Zr"}, "along_the_path": {"before": {"eV_against_the_top_on_the_structures_mesh": -1.04, "parting_C4–H6_Å": 1.1, "bonded": "C to 1 Si and 2 Zr; C to 1 Zr"}, "top": {"eV_against_the_top_on_the_structures_mesh": 0.0, "parting_C4–H6_Å": 1.71, "bonded": "C to 1 Si and 2 Zr; C to 1 Zr (×2); H to 1 Si and 1 Zr"}, "after": {"eV_against_the_top_on_the_structures_mesh": -0.31, "parting_C4–H6_Å": 2.6, "bonded": "C to 1 Si and 2 Zr; C to 1 Zr (×2); H to 1 Si and 1 Zr"}}, "at_the_top": {"bonds_to_the_slab_Å": {"C1–Si(s)": [1.86], "C1–Zr(s)": [2.27, 2.43], "C2–Zr(s)": [2.51], "C4–Zr(s)": [2.66], "H6–Si(s)": [1.75], "H6–Zr(s)": [2.1]}, "own_bonds_Å": {"C1–C2": 1.4, "C2–H3": 1.1, "C2–C4": 1.43, "C4–H5": 1.09, "C4–H7": 1.09}, "bader_charge_e": -1.75, "bader_charges_e": {"C1": -1.27, "C2": -0.09, "H3": 0.04, "C4": -0.17, "H5": 0.04, "H6": -0.35, "H7": 0.04}, "work_function_eV": {"clean": 4.95, "with_it": 4.54}, "d_band_centre_of_the_bonded_atoms_when_clean_eV": 1.31, "largest_move_of_a_slab_atom_Å": 0.23, "wavenumbers_cm-1": "888i 150 206 275 319 453 482 564 662 872 896 946 1002 1157 1210 1229 1384 1426 2965 2998 3092", "structure_Å": "C1 0.00 0.00 0.51; C2 0.18 -1.16 1.27; H3 1.21 -1.52 1.44; C4 -0.89 -1.98 1.72; H5 -1.78 -1.46 2.11; H6 -2.03 -2.62 0.61; H7 -0.65 -2.92 2.23; Zr(s) -0.89 -1.74 -0.92; Zr(s) 1.11 1.25 -1.03; Si(s) -1.58 0.88 0.10; Si(s) -3.62 -2.23 0.01"}}, "run_times": ["a search for a fragment's poses with the learned potential PET-MAD (61 atoms): 414 s on 16 vCPUs (AMD EPYC).", "a search for a step's saddles with the learned potential PET-MAD (61 atoms): 728 s on 16 vCPUs (AMD EPYC).", "rev-vdW-DF2 search for a saddle and its ends in our DFT code, with the learned potential PET-MAD choosing the steps, 2 runs (61 atoms): 379 to 944 s each on 16 vCPUs (Intel Xeon).", "rev-vdW-DF2 relaxation of a slab in our DFT code (54 atoms): 18 s on 16 vCPUs (AMD EPYC).", "rev-vdW-DF2 single point on a slab in our DFT code, with a search for lower electronic states, 3 runs (54 to 61 atoms): 11 to 170 s each on 16 vCPUs (AMD EPYC).", "r²SCAN+rVV10 single point on a slab in our DFT code, with a search for lower electronic states, 2 runs (54 to 61 atoms): 84 to 105 s each on 16 vCPUs (AMD EPYC, Intel Xeon).", "optB88-vdW single point on a slab in our DFT code, with a search for lower electronic states, 2 runs (54 to 61 atoms): 25 to 50 s each on 16 vCPUs (Intel Xeon).", "RPBE single point on a slab in our DFT code, with a search for lower electronic states, 2 runs (54 to 61 atoms): 16 to 23 s each on 16 vCPUs (AMD EPYC, Intel Xeon).", "searches for saddles and their ends with a learned potential, and not DFT (61 atoms): 11 s on one shared H100.", "rev-vdW-DF2 force constants of an adsorbate by finite differences in our DFT code, 2 runs (61 atoms): 213 to 278 s each on 16 vCPUs (Intel Xeon)."]}